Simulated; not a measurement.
{"formula": "BaSrCu2Se2F2", "space_group": "P4mm", "property": "phonon spectrum", "method": {"name": "harmonic phonons by finite displacements in r²SCAN", "program": "The DFT code for the forces and phonopy 4.13 for the interpolation, with our own scripts for the force constants and sums", "known_error": "In our tests of r²SCAN on insulators without moments, the highest optical frequency at Γ, without any longitudinal shift, was typically 1.3% from the measured one (91 crystals) and the entropy at 298 K 1.2% (62), with nine in ten within about 6 and 4%, but one soft polar mode was 30% too low."}, "notes": ["The force constants are from frozen waves at 7 distinct wavevectors, on a superlattice that is at least 11 Å across.", "The LO–TO splitting is from Born charges and ε∞ found by perturbation theory with r²SCAN.", "The optical frequencies at Γ are without the shift of the longitudinal modes.", "The sums over the modes are given whether or not the crystal survives to each temperature, and leave out anharmonicity and thermal expansion.", "An instability between the calculated wavevectors could be missed, as could a weak one to a uniform strain.", "The Debye temperature is that of a Debye spectrum with the same mean frequency, and can lie far from the usual one, which rests on the sound waves.", "The dispersion's lines are in the reciprocal axes of the conventional cell, and run from Γ up to the wave that doubles the primitive cell. A point with * is interpolated, which is least sure for the lowest branches, and can make a real mode imaginary. At ζ = 0 the longitudinal modes have their shift for that direction.", "The remaining notes are on the crystal's structure and ground state.", "r²SCAN puts Cu's and Ag's filled d levels too high, so such a compound's gap is typically 0.6 to 1.1 eV too narrow, and can close."], "structure": {"cell": {"a": 4.134, "c": 9.022}, "sites": [["Ba", "1a", 0, 0, 0], ["Sr", "1b", 0.5, 0.5, 0.3323], ["Cu", "2c", 0.5, 0, 0.659], ["Se", "1a", 0, 0, 0.501], ["Se", "1b", 0.5, 0.5, 0.8199], ["F", "2c", 0.5, 0, 0.1803]], "relaxed_in": "r²SCAN", "starting_structure": "a calculated one from the Open Quantum Materials Database"}, "values": {"has_imaginary_modes": false, "highest_frequency_cm-1": 368, "optical_frequencies_at_gamma_cm-1": [28, 28, 70, 70, 92, 97, 98, 98, 119, 119, 133, 147, 159, 159, 181, 218, 218, 220, 283, 283, 284], "highest_longitudinal_frequency_at_gamma_cm-1": 368, "frequencies_at_zone_boundary_cm-1": {"Z": [13, 13, 43, 43, 60, 60, 61, 71, 96, 96, 98, 121, 121, 145, 158, 158, 172, 174, 218, 218, 220, 283, 283, 368], "X": [41, 44, 54, 56, 78, 81, 83, 89, 91, 100, 137, 138, 142, 145, 149, 164, 176, 178, 237, 238, 250, 253, 276, 277], "R": [41, 44, 62, 64, 74, 76, 80, 86, 89, 90, 137, 138, 144, 146, 152, 166, 176, 177, 237, 238, 250, 253, 277, 278], "M": [47, 48, 75, 75, 79, 85, 88, 104, 104, 110, 151, 151, 155, 155, 161, 166, 174, 174, 192, 198, 231, 231, 310, 316], "A": [48, 49, 75, 75, 79, 85, 87, 103, 103, 109, 149, 149, 161, 161, 162, 167, 170, 170, 192, 198, 231, 231, 309, 316]}, "dispersion_cm-1": {"(ζ, 0, 0)": {"ζ = 0": [0, 0, 0, 28, 28, 70, 70, 92, 97, 98, 98, 119, 133, 147, 147, 159, 159, 181, 218, 220, 260, 283, 283, 284], "ζ = 1/8*": [19, 21, 32, 42, 43, 70, 71, 85, 96, 97, 112, 121, 133, 144, 152, 158, 163, 177, 220, 221, 263, 273, 281, 286], "ζ = 1/4*": [33, 38, 45, 59, 62, 74, 75, 84, 93, 94, 125, 132, 137, 141, 154, 158, 170, 173, 224, 227, 259, 268, 275, 285], "ζ = 3/8*": [40, 42, 56, 58, 73, 76, 79, 89, 92, 103, 130, 138, 140, 146, 150, 160, 175, 176, 229, 238, 247, 265, 273, 281], "ζ = 1/2": [41, 44, 54, 56, 78, 81, 83, 89, 91, 100, 137, 138, 142, 145, 149, 164, 176, 178, 237, 238, 250, 253, 276, 277]}, "(ζ, ζ, 0)": {"ζ = 0": [0, 0, 0, 28, 28, 70, 70, 92, 97, 98, 98, 119, 133, 147, 147, 159, 159, 181, 218, 220, 260, 283, 283, 284], "ζ = 1/8*": [27, 36, 45, 46, 49, 70, 75, 80, 93, 107, 111, 127, 133, 144, 155, 161, 163, 174, 215, 222, 269, 270, 273, 291], "ζ = 1/4*": [42, 47, 62, 66, 67, 74, 85, 87, 97, 118, 127, 137, 141, 143, 161, 167, 169, 170, 208, 227, 246, 252, 288, 301], "ζ = 3/8*": [42, 45, 74, 75, 77, 83, 84, 98, 101, 114, 145, 147, 151, 153, 163, 167, 169, 172, 199, 212, 230, 239, 304, 311], "ζ = 1/2": [47, 48, 75, 75, 79, 85, 88, 104, 104, 110, 151, 151, 155, 155, 161, 166, 174, 174, 192, 198, 231, 231, 310, 316]}, "(0, 0, ζ)": {"ζ = 0": [0, 0, 0, 28, 28, 70, 70, 97, 98, 98, 102, 119, 119, 147, 157, 159, 159, 181, 218, 218, 220, 283, 283, 368], "ζ = 1/8*": [7, 7, 17, 29, 29, 69, 69, 97, 97, 97, 99, 119, 119, 146, 159, 159, 159, 181, 218, 218, 220, 283, 283, 368], "ζ = 1/4*": [11, 11, 33, 33, 34, 67, 67, 91, 96, 96, 97, 120, 120, 146, 159, 159, 163, 179, 218, 218, 220, 283, 283, 368], "ζ = 3/8*": [12, 12, 39, 39, 50, 63, 63, 80, 96, 96, 97, 121, 121, 145, 158, 158, 168, 177, 218, 218, 220, 283, 283, 368], "ζ = 1/2": [13, 13, 43, 43, 60, 60, 61, 71, 96, 96, 98, 121, 121, 145, 158, 158, 172, 174, 218, 218, 220, 283, 283, 368]}}, "density_of_states": {"bin_width_cm-1": 20, "percent_of_modes": [0, 3, 9, 12, 12, 5, 7, 14, 12, 0, 3, 7, 4, 3, 4, 2, 0, 0, 0]}, "mean_frequency_cm-1": 144, "mean_frequency_by_element_cm-1": {"Ba": 105, "Sr": 126, "Cu": 82, "Se": 136, "F": 244}, "debye_temperature_of_the_mean_frequency_K": 277, "widest_gap_cm-1": 11, "branch_groups": [{"branches": 18, "range_cm-1": [0, 181], "kinetic_energy_percent": {"Cu": 33, "Se": 33, "Ba": 16, "Sr": 15}}, {"branches": 6, "range_cm-1": [192, 368], "kinetic_energy_percent": {"F": 93}}], "zero_point_energy_meV_per_atom": 26.9, "vibrational_free_energy_meV_per_atom": {"50 K": 26, "100 K": 20, "200 K": -3, "298 K": -38, "600 K": -188, "1000 K": -447}, "vibrational_entropy_J_per_K_mol_atoms": {"50 K": 5.9, "100 K": 15.3, "200 K": 29.3, "298 K": 38.6, "600 K": 55.5, "1000 K": 68.2}, "isochoric_heat_capacity_J_per_K_mol_atoms": {"50 K": 9.7, "100 K": 17.4, "200 K": 22.4, "298 K": 23.7, "600 K": 24.6, "1000 K": 24.8}, "isochoric_specific_heat_at_298_K_J_per_g_K": 0.346, "mean_on_site_force_constant_N_per_m": {"Ba": 105, "Sr": 94, "Cu": 31, "Se": 95, "F": 70}, "rms_displacement_along_one_axis_at_298_K_Å": {"Ba": 0.095, "Sr": 0.099, "Cu": 0.176, "Se": 0.112, "F": 0.108}, "rms_displacement_along_one_axis_at_0_K_Å": {"Ba": 0.038, "Sr": 0.042, "Cu": 0.063, "Se": 0.045, "F": 0.063}, "rms_displacement_by_axis_at_298_K_Å": {"Ba": {"c": 0.103, "perpendicular to c": 0.091}, "Sr": {"c": 0.103, "perpendicular to c": 0.096}, "Cu": {"c": 0.135, "perpendicular to c": 0.194}, "Se": {"c": 0.121, "perpendicular to c": 0.108}, "F": {"c": 0.113, "perpendicular to c": 0.105}}}, "ground_state": {"method": "r²SCAN", "program": "dft", "energy_above_hull_meV_per_atom": 6, "magnetic_order": "none"}, "notes_on_the_results": {"notes": ["The zone's boundary is listed only where a wave doubles the cell. The softest mode there has 50% of its kinetic energy on Cu, 26% on Se and 13% on Ba, and moves the atoms mostly perpendicular to c. Cu moves furthest."]}, "run_times": {"this_property": ["r²SCAN single point, 13 runs (8 atoms, 144 k-points): 14 to 25 s each on 4 vCPUs (AMD EPYC), summing to 4.4 min.", "r²SCAN single point, 44 runs: from 12 s (16 atoms, 72 k-points) to 47 s (32 atoms, 36 k-points) on 16 vCPUs (AMD EPYC), summing to 15 min.", "r²SCAN DFPT permittivity and Born charges with their ground state (8 atoms, 100 k-points, further k-points of its own for the field's response): 73 s on 4 vCPUs (AMD EPYC).", "phonopy, phonon spectrum and thermal properties from given force constants (8 atoms): 1 s on 4 vCPUs (AMD EPYC).", "phonopy, phonon density of states from given force constants (8 atoms): 1 s on 4 vCPUs (AMD EPYC).", "phonopy, phonon dispersion from given force constants (8 atoms): 1 s on 4 vCPUs (AMD EPYC).", "Together these used 4.5 vCPU-hours."]}}